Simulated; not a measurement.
{"formula": "Ag2MgGeS4", "space_group": "Pmn2_1", "property": "lattice thermal conductivity", "of": {"temperature_K": 300}, "method": {"name": "the phonons' Boltzmann equation with three-phonon, four-phonon and isotope scattering, and wave-like tunnelling between branches, on forces from r²SCAN", "program": "The DFT code, phono3py 4.13 and FourPhonon 1.3, with our own scripts for the force constants", "known_error": "In our test of r²SCAN near 300 K on 7 crystals with such strongly damped phonons, it was typically a factor of 1.4 from the measured value, and mostly too low."}, "notes": ["The crystal is taken as perfectly ordered, and any mixing of its elements on one kind of site, as in a solid solution, would usually lower the conductivity, and greatly if their masses differ widely.", "The conductivity is a mean over directions, for the perfect lattice as it is at 0 K, whether or not that survives to this temperature.", "The force constants were fitted to the forces in 86 randomly displaced supercells, with Born charges found by perturbation theory with r²SCAN.", "The strongest bonds set the cubic forces' share, which says little of a loosely held atom.", "The carriers' medians are weighted by the heat that each mode carries, and that of the free path needn't be the product of the other two. These medians follow whichever modes still carry the heat, so more scattering can raise them.", "The carriers' speed along a direction is only its part that way, and the figures that name no direction are of the mean.", "Branches are counted from the lowest at each wavevector.", "The phonons' mesh has 441 wavevectors, and a listed mode's share of the heat is that of all its equivalent wavevectors together. The modes nearest Γ also stand for the longer waves that the mesh misses, so their shares, and those of the lowest frequencies, depend on the mesh. The four-phonon rates are sampled at random, so the lifetime and share of a mode that is scattered mostly that way can be far off.", "Tunnelling between branches is in the conductivity, and is left out of the shares of the heat and of the medians.", "The grains' walls are taken to scatter every phonon. The values by axis within one grain have the bulk crystal's tunnelling.", "Wavevectors q are in the reciprocal axes of the conventional cell.", "The remaining notes are on the crystal's structure and ground state.", "r²SCAN puts Cu's and Ag's filled d levels too high, so such a compound's gap is typically 0.6 to 1.1 eV too narrow, and can close."], "caution": "Some of these results are doubtful; see the notes after them.", "structure": {"cell": {"a": 7.688, "b": 7.071, "c": 6.581}, "sites": [["Ag", "4b", 0.2413, 0.174, 0], ["Mg", "2a", 0, 0.3541, 0.4787], ["Ge", "2a", 0, 0.6713, 0.9849], ["S", "2a", 0, 0.3826, 0.8527], ["S", "2a", 0, 0.6659, 0.3224], ["S", "4b", 0.2366, 0.8291, 0.8824]], "relaxed_in": "r²SCAN", "starting_structure": "a calculated one from the Alexandria database"}, "values": {"conductivity_W_per_m_K": 1.0, "conductivity_by_axis_W_per_m_K": {"a": 1.4, "b": 0.71, "c": 0.94}, "isotopically_pure_conductivity_W_per_m_K": 1.0, "conductivity_in_100_nm_grains_W_per_m_K": 0.75, "conductivity_by_axis_within_one_100_nm_grain_W_per_m_K": {"a": 1.1, "b": 0.51, "c": 0.68}, "frequency_below_which_heat_is_carried_in_100_nm_grains_cm-1": {"50%": 37, "90%": 173}, "percent_of_heat_by_the_lowest_three_branches_in_100_nm_grains": 49, "lattice_thermal_diffusivity_mm2_per_s": 0.61, "isochoric_heat_capacity_MJ_per_m3_K": 1.68, "heat_carriers": {"median_free_path_nm": 30, "median_speed_km_per_s": 1.8, "median_lifetime_ps": 14, "percent_of_heat_capacity_that_carries_half_the_heat": 0.4}, "heat_carriers_along_the_best_direction": {"median_speed_km_per_s": 1.8, "median_lifetime_ps": 7.2, "percent_of_heat_capacity_that_carries_half_the_heat": 0.59}, "heat_carriers_along_the_worst_direction": {"median_speed_km_per_s": 1.3, "median_lifetime_ps": 18, "percent_of_heat_capacity_that_carries_half_the_heat": 0.09}, "frequency_below_which_heat_is_carried_cm-1": {"50%": 27, "90%": 122}, "percent_of_heat_by_frequency_cm-1": {"0 to 25": 46, "25 to 50": 24, "50 to 75": 6, "75 to 100": 12, "100 to 125": 3, "125 to 150": 2, "150 to 175": 1, "175 to 200": 1, "200 to 225": 1, "225 to 250": 1, "over 250": 4}, "percent_of_heat_by_branch": {"1": 22, "2": 31, "3": 10, "4": 4, "5": 1, "6": 1, "7 to 48": 31}, "modes_that_carry_the_most_heat": [{"branch": 2, "at": "q = (1/7, 0, 0)", "equivalent_wavevectors": 2, "frequency_cm-1": 13, "speed_km_per_s": 2.0, "lifetime_ps": 140, "percent_of_heat": 5.9}, {"branch": 1, "at": "q = (1/7, 0, 0)", "equivalent_wavevectors": 2, "frequency_cm-1": 11, "speed_km_per_s": 1.9, "lifetime_ps": 130, "percent_of_heat": 4.9}, {"branch": 2, "at": "q = (0, 0, 1/9)", "equivalent_wavevectors": 2, "frequency_cm-1": 10, "speed_km_per_s": 1.7, "lifetime_ps": 150, "percent_of_heat": 4.2}, {"branch": 3, "at": "q = (0, 1/7, 0)", "equivalent_wavevectors": 2, "frequency_cm-1": 30, "speed_km_per_s": 4.1, "lifetime_ps": 20, "percent_of_heat": 4.1}, {"branch": 2, "at": "q = (0, 1/7, 1/9)", "equivalent_wavevectors": 4, "frequency_cm-1": 18, "speed_km_per_s": 2.2, "lifetime_ps": 36, "percent_of_heat": 3.5}, {"branch": 1, "at": "q = (1/7, 0, 1/9)", "equivalent_wavevectors": 4, "frequency_cm-1": 14, "speed_km_per_s": 1.8, "lifetime_ps": 46, "percent_of_heat": 2.8}, {"branch": 2, "at": "q = (1/7, 1/7, 0)", "equivalent_wavevectors": 4, "frequency_cm-1": 18, "speed_km_per_s": 1.7, "lifetime_ps": 46, "percent_of_heat": 2.6}, {"branch": 2, "at": "q = (1/7, 1/7, 1/9)", "equivalent_wavevectors": 8, "frequency_cm-1": 21, "speed_km_per_s": 1.8, "lifetime_ps": 22, "percent_of_heat": 2.5}], "heat_capacity_weighted_anharmonic_linewidth_percent_of_frequency": 4.3, "cubic_forces_at_classical_thermal_displacements_percent_of_harmonic": 22, "four_phonon_percent_of_heat_carrying_phonons_scattering": 24, "tunnelling_percent_of_conductivity": 15}, "ground_state": {"method": "r²SCAN", "program": "dft", "energy_above_hull_meV_per_atom": 8, "magnetic_order": "none"}, "notes_on_the_results": {"notes": ["The conductivity would be 35% higher without four-phonon scattering, and unchanged in the relaxation-time approximation.", "Our own correction for the longest sound waves, which phono3py's mesh samples poorly, gives 16% of the conductivity.", "Tunnelling isn't calculated again for the mean values without four-phonon scattering, with one isotope of each element and in grains, but is held at 0.16 W/(m K).", "By the fitted force constants, the lowest optical mode at Γ is 31 cm⁻¹, moving the atoms mostly along a, with 88% of its kinetic energy on Ag and 12% on S; and the lowest mode of the waves that double the cell, at q = (0, 1/2, 0), is 26 cm⁻¹, moving the atoms mostly along a, with 67% of its kinetic energy on Ag, 20% on S and 10% on Ge. Under 40 cm⁻¹ the fit can be off by tens of cm⁻¹, and can hide a weak instability.", "At 300 K its phonons are strongly damped. Heat then also shifts their frequencies, which is left out, and can change the value by a third or more.", "A separate calculation of its harmonic spectrum, by frozen waves, found no imaginary mode at its own wavevectors."]}, "run_times": {"this_property": ["Drawing of randomly displaced supercells: 2 s on 4 vCPUs (Intel Xeon).", "r²SCAN single point, 90 runs: from 10 s (64 atoms, 4 k-points) to 48 s (80 atoms, 12 k-points) on 16 vCPUs (AMD EPYC), summing to 28 min.", "r²SCAN DFPT permittivity and Born charges with their ground state (16 atoms, 48 k-points, further k-points of its own for the field's response): 79 s on 16 vCPUs (AMD EPYC).", "phono3py and FourPhonon, phonon Boltzmann transport with three-phonon scattering and randomly sampled four-phonon processes, after a fit of force constants to given forces (16 atoms, 441 three-phonon q-points): 3.3 min on 16 vCPUs (AMD EPYC).", "Together these used 8.8 vCPU-hours."]}}